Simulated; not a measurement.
{"subject": "A step of wet etching: the Si–O bond of SiF₃–OH, attacked in water by H₃PO₄, with 3 further water molecules", "context": "The molecule can be a dissolved product of etching. The etchant is met in hot phosphoric acid. Clusters and etchants are crossed systematically, so this needn't be a workable etch, and one step's rate isn't a film's etch rate.", "cluster_smiles": "F[Si:1](F)(F)[OH:2]", "etchant_smiles": "[OH:3]P(O)(O)=O", "numbered_atoms": "1 is the centre, 2 leaves it, and 3 or an atom like it attacks. Protons on N, O, S and halogens are free to move, so the names are of the starting forms.", "total_charge": 0, "method": {"search": "A learned potential (OrbMol-v2), with a correction for the solvent that we fitted to DFT, searched at random for the complexes, intermediates and saddles, with protons passing directly or by way of the other molecules. It kept only paths on which the named etchant breaks the named bond, though a water may bind the centre too, and which leave the cluster's other bonds whole. So an attack by another of the molecules, on another bond or on a capping group may be faster. Most of that search ran on a quicker network that we taught to copy the potential, which then refined the lowest. All structures are closed shells, so no path by way of radicals, or of the solid's own electrons and holes, was searched.", "structures_and_vibrations": "B3LYP-D4 in PySCF, in a C-PCM continuum of water with SMD's radii (but at least 2 Å for metals), then converged the lowest candidates, followed each saddle downhill to both its ends by relaxations in short steps, and gave the vibrations, by differences of its forces. Its basis is def2-SVP on H to F, and def2-TZVP on heavier atoms without the main groups' f functions, with diffuse functions on N, chalcogens and halogens. Every structure, vibration and energy here is from DFT or beyond. ", "energies": "Final energies are single points by PySCF, in the def2-TZVPD basis with density fitting, in SMD's continuum of water at 25 °C, with SMD18's radii for Br and I and at least 2 Å for each metal. Elements past Kr have def2's scalar-relativistic core potentials, and there is no other relativity, no spin–orbit coupling and no counterpoise correction. The second continuum is C-PCM, with 1.2 times the van der Waals radii (1.32 Å for H, and at least 2.4 Å for metals) and no surface tensions. The values in a vacuum are on the same structures. There most ions with two or more negative charges don't bind their last electrons, which only the basis holds in. CCSD(T) is a composite estimate of its basis limit in a vacuum, with ωB97M-V's solvation energy added: Hartree–Fock in quadruple zeta, MP2's correlation extrapolated from triple and quadruple zeta (both by PySCF), and Psi4's DLPNO-CCSD(T) less its local MP2 in triple zeta, with its normal cut-offs, but for a tight one on pairs and looser ones on triples. The bases are jun-cc-pV(n+d)Z for H, B to F and Al to Cl, cc-pwCVnZ for the d block, and aug-cc-pwCVnZ less its highest diffuse shell for the heavier p block, with core potentials from Cu on. The d block's outer cores and the heavier p block's d shells are correlated, and other cores are frozen. On 14 small reactions of ours, the local approximation was 0.014 eV (0.6% of their mean size) from canonical CCSD(T) on average, and at most 0.04 eV (3%), and bound every complex a little too weakly.", "charges_and_bond_orders": "Charges, Wiberg's bond orders (both in intrinsic atomic orbitals) and frontier levels are ωB97M-V's in SMD. Atoms are numbered by their lines in that point's own structure, and angles are in degrees.", "free_energies": "A free energy adds to each method's energy the zero-point and thermal terms of a rigid rotor and harmonic oscillator, with Grimme's free-rotor entropy for soft modes, at 1 mol/L. Each state is the lowest arrangement that was found for it, with no symmetry number or entropy of conformers, so values are for one bond. Changes of conformer and of hydrogen bonds, the moves of protons away from an intermediate's centre or within the reactants' and products' complexes, and a metal's uptake of water are all taken to be fast.", "barriers_and_rates": "The barrier is the largest rise in free energy along the path, from the separate reactants, their complex, or any intermediate that is reached before that rise's top. B3LYP-D4, with estimated thermal terms, judges which minima off the path are so reached. But where such a minimum seemed deep enough to raise the barrier, and its way in lay within about 30 kJ/mol of that top, ωB97M-V at 25 °C settles it for all methods. Every method's barrier is along the path that is lowest by ωB97M-V, which needn't be its own lowest. Rates are Eyring's, with no tunnelling or recrossing. The continuum is that of pure water at 25 °C at every temperature, which is a rough stand-in for a hot or concentrated bath, and its own entropy is counted in the energy. Bringing molecules together costs a gas's entropy here, so a barrier from the separate reactants probably grows too fast with temperature, by roughly 15 kJ/mol in 100 K, and these rates give no reliable activation energy."}, "known_errors": "These calculations missed their check against measurements, in every method. On 31 measured rates of molecules in water, ωB97M-V's barriers are 13 kJ/mol (17%) off on average, which is over a hundredfold in rate. It orders 49 of 53 clearly different pairs of molecules' rates rightly, but its differences are about as far off as the measured ones are large. Against 19 etch rates of Si, Ge and their compounds, each taken as one site's barrier, it's 27 kJ/mol (30%) off, and orders only 16 of 21 clear pairs rightly, so it doesn't predict selectivities. Its 22 activation energies are 30 kJ/mol (51%) too low on average. No molecule tested an oxidation, fluoride's attack on Si, or any bond of Si or Ge but Si–O, and nothing tested HfO₂, ZrO₂, a low-k film or any III–V compound but AlN. For Si–O bonds, ωB97M-V's barriers are 13 kJ/mol (19%) too high on average for four methylsiloxanes with H₃O⁺ and OH⁻, but 30 (30%) too low against six etch rates of silica. In our own tests, three new searches in place of the one, with an earlier and less thorough way of following them up, moved 102 barriers by 4 kJ/mol (6%) on average, 13 of them by over 10, and by at most 26. Converging and vibrating the structures again in a triple-zeta basis on every atom moved 21 smaller cases' barriers by 1.2 kJ/mol (1.4%) on average, and by at most 4. The forces leave out the grid's response. Adding it, on a finer grid, moved 34 structures' free energies by 0.3 kJ/mol on average (0.4% of a typical barrier), and by at most 3.", "separate_reactants": {"about": "The zero of every level is the cluster alone at 1 mol/L, and the etchant together with its waters at 1 mol/L, each in the continuum.", "cluster": {"centre": "Si2", "centre's_charge": 2.16, "centre's_neighbours": [{"atoms": "Si2–O1", "group": "OH, which leaves", "length_ang": 1.594, "bond_order": 0.82, "charge": -0.9, "hydrogen_bonds_accepted": 0}, {"atoms": "Si2–F3", "group": "F", "length_ang": 1.586, "bond_order": 0.66, "charge": -0.57, "hydrogen_bonds_accepted": 0, "angle_from_the_leaving_atom": 114}, {"atoms": "Si2–F4", "group": "F", "length_ang": 1.586, "bond_order": 0.66, "charge": -0.57, "hydrogen_bonds_accepted": 0, "angle_from_the_leaving_atom": 114}, {"atoms": "Si2–F5", "group": "F", "length_ang": 1.582, "bond_order": 0.66, "charge": -0.57, "hydrogen_bonds_accepted": 0, "angle_from_the_leaving_atom": 108}], "highest_filled_eV": -13.021, "lowest_empty_eV": 0.587}, "etchant_with_its_waters": {"molecules": "H₃PO₄ + 3 H₂O", "highest_filled_eV": -11.023, "imaginary_modes_counted_as_real_per_cm": ["14i"]}}, "mechanism": "associative: the centre takes a new group, and the bond breaks afterwards", "lowest_path_found": [{"point": "the reactants' complex", "molecules": "SiHOF₃ + H₃PO₄ + 3 H₂O", "free_energy_at_25_C_kJ_per_mol": {"ωB97M-V": 15.0, "PBE0-D3(BJ)": 9.6, "r²SCAN-D4": 6.8, "LC-ωPBE-D3(BJ)": 14.5, "ωB97M-V in C-PCM": 15.0}, "energy_without_thermal_terms_by_ωB97M-V_kJ_per_mol": -40.5, "centre": "Si2", "centre's_charge": 2.12, "centre's_neighbours": [{"atoms": "Si2–O5", "group": "OH, which leaves", "length_ang": 1.579, "bond_order": 0.88, "charge": -0.94, "hydrogen_bonds_accepted": 0}, {"atoms": "Si2–F1", "group": "F", "length_ang": 1.588, "bond_order": 0.65, "charge": -0.57, "hydrogen_bonds_accepted": 0, "angle_from_the_leaving_atom": 110}, {"atoms": "Si2–F3", "group": "F", "length_ang": 1.596, "bond_order": 0.64, "charge": -0.57, "hydrogen_bonds_accepted": 1, "angle_from_the_leaving_atom": 114}, {"atoms": "Si2–F4", "group": "F", "length_ang": 1.589, "bond_order": 0.65, "charge": -0.57, "hydrogen_bonds_accepted": 0, "angle_from_the_leaving_atom": 115}]}, {"point": "saddle 1", "what": "Between the two ends of its descents, Si2–O10 forms.", "unstable_mode_per_cm": "101i", "that_mode_mostly_changes": ["Si2–O10"], "free_energy_at_25_C_kJ_per_mol": {"ωB97M-V": 26.3, "PBE0-D3(BJ)": 28.4, "r²SCAN-D4": 22.0, "LC-ωPBE-D3(BJ)": 31.2, "ωB97M-V in C-PCM": 24.0}, "energy_without_thermal_terms_by_ωB97M-V_kJ_per_mol": -39.2, "centre": "Si2", "centre's_charge": 2.06, "centre's_neighbours": [{"atoms": "Si2–O5", "group": "OH, which leaves", "length_ang": 1.603, "bond_order": 0.82, "charge": -0.92, "hydrogen_bonds_accepted": 0}, {"atoms": "Si2–F1", "group": "F", "length_ang": 1.609, "bond_order": 0.62, "charge": -0.58, "hydrogen_bonds_accepted": 0, "angle_from_the_leaving_atom": 120}, {"atoms": "Si2–F3", "group": "F", "length_ang": 1.628, "bond_order": 0.59, "charge": -0.61, "hydrogen_bonds_accepted": 0, "angle_from_the_leaving_atom": 99}, {"atoms": "Si2–F4", "group": "F", "length_ang": 1.601, "bond_order": 0.63, "charge": -0.58, "hydrogen_bonds_accepted": 0, "angle_from_the_leaving_atom": 121}, {"atoms": "Si2–O10", "group": "O(P)", "length_ang": 2.255, "bond_order": 0.23, "charge": -0.99, "hydrogen_bonds_accepted": 1, "angle_from_the_leaving_atom": 87}]}, {"point": "intermediate 1", "what": "an adduct", "molecules": "SiH₃PO₅F₃⁻ + H₃O⁺ + 2 H₂O", "free_energy_at_25_C_kJ_per_mol": {"ωB97M-V": 12.6, "PBE0-D3(BJ)": 11.8, "r²SCAN-D4": 5.6, "LC-ωPBE-D3(BJ)": 11.7, "ωB97M-V in C-PCM": 16.7}, "energy_without_thermal_terms_by_ωB97M-V_kJ_per_mol": -58.1, "centre": "Si2", "centre's_charge": 2.02, "centre's_neighbours": [{"atoms": "Si2–O5", "group": "OH, which leaves", "length_ang": 1.668, "bond_order": 0.7, "charge": -0.88, "hydrogen_bonds_accepted": 1}, {"atoms": "Si2–F1", "group": "F", "length_ang": 1.635, "bond_order": 0.6, "charge": -0.6, "hydrogen_bonds_accepted": 0, "angle_from_the_leaving_atom": 123}, {"atoms": "Si2–F3", "group": "F", "length_ang": 1.691, "bond_order": 0.51, "charge": -0.64, "hydrogen_bonds_accepted": 0, "angle_from_the_leaving_atom": 89}, {"atoms": "Si2–F4", "group": "F", "length_ang": 1.687, "bond_order": 0.52, "charge": -0.65, "hydrogen_bonds_accepted": 0, "angle_from_the_leaving_atom": 92}, {"atoms": "Si2–O9", "group": "O(P)", "length_ang": 1.698, "bond_order": 0.59, "charge": -0.97, "hydrogen_bonds_accepted": 0, "angle_from_the_leaving_atom": 121}]}, {"point": "saddle 2", "what": "Between the two ends of its descents, H18 moves from O11 to O5.", "unstable_mode_per_cm": "473i", "that_mode_mostly_changes": ["O5–H18", "O11–H18"], "free_energy_at_25_C_kJ_per_mol": {"ωB97M-V": 27.3, "PBE0-D3(BJ)": 20.6, "r²SCAN-D4": 15.4, "LC-ωPBE-D3(BJ)": 22.8, "ωB97M-V in C-PCM": 30.4}, "energy_without_thermal_terms_by_ωB97M-V_kJ_per_mol": -34.7, "centre": "Si2", "centre's_charge": 2.04, "centre's_neighbours": [{"atoms": "Si2–O5", "group": "OH, which leaves", "length_ang": 1.778, "bond_order": 0.52, "charge": -0.79, "hydrogen_bonds_accepted": 1}, {"atoms": "Si2–F1", "group": "F", "length_ang": 1.693, "bond_order": 0.52, "charge": -0.6, "hydrogen_bonds_accepted": 1, "angle_from_the_leaving_atom": 178}, {"atoms": "Si2–F3", "group": "F", "length_ang": 1.626, "bond_order": 0.61, "charge": -0.59, "hydrogen_bonds_accepted": 0, "angle_from_the_leaving_atom": 89}, {"atoms": "Si2–F4", "group": "F", "length_ang": 1.625, "bond_order": 0.61, "charge": -0.59, "hydrogen_bonds_accepted": 0, "angle_from_the_leaving_atom": 91}, {"atoms": "Si2–O9", "group": "O(P)", "length_ang": 1.666, "bond_order": 0.63, "charge": -0.98, "hydrogen_bonds_accepted": 0, "angle_from_the_leaving_atom": 89}], "other_changing_bonds": [{"atoms": "O5–H18", "length_ang": 1.229, "bond_order": 0.4}, {"atoms": "O11–H18", "length_ang": 1.186, "bond_order": 0.44}]}, {"point": "intermediate 2", "what": "an adduct", "molecules": "SiH₄PO₅F₃ + 3 H₂O", "free_energy_at_25_C_kJ_per_mol": {"ωB97M-V": 21.2, "PBE0-D3(BJ)": 20.4, "r²SCAN-D4": 16.3, "LC-ωPBE-D3(BJ)": 19.9, "ωB97M-V in C-PCM": 24.4}, "energy_without_thermal_terms_by_ωB97M-V_kJ_per_mol": -49.6, "centre": "Si2", "centre's_charge": 2.05, "centre's_neighbours": [{"atoms": "Si2–O5", "group": "OH₂, which leaves", "length_ang": 1.849, "bond_order": 0.45, "charge": -0.72, "hydrogen_bonds_accepted": 0}, {"atoms": "Si2–F1", "group": "F", "length_ang": 1.614, "bond_order": 0.62, "charge": -0.59, "hydrogen_bonds_accepted": 0, "angle_from_the_leaving_atom": 87}, {"atoms": "Si2–F3", "group": "F", "length_ang": 1.618, "bond_order": 0.62, "charge": -0.59, "hydrogen_bonds_accepted": 0, "angle_from_the_leaving_atom": 86}, {"atoms": "Si2–F4", "group": "F", "length_ang": 1.671, "bond_order": 0.55, "charge": -0.61, "hydrogen_bonds_accepted": 1, "angle_from_the_leaving_atom": 176}, {"atoms": "Si2–O6", "group": "O(P)", "length_ang": 1.651, "bond_order": 0.65, "charge": -0.98, "hydrogen_bonds_accepted": 0, "angle_from_the_leaving_atom": 92}]}, {"point": "held point 1", "what": "No lower saddle was found for this part, in which Si2–O5 breaks. In its place this is the structure relaxed with Si2–O5 held apart, from which DFT falls to the bonded side when it's let go.", "force_left_on_that_bond_eV_per_ang": 0.03, "free_energy_at_25_C_kJ_per_mol": {"ωB97M-V": 42.0, "PBE0-D3(BJ)": 38.0, "r²SCAN-D4": 35.6, "LC-ωPBE-D3(BJ)": 43.9, "ωB97M-V in C-PCM": 39.7}, "energy_without_thermal_terms_by_ωB97M-V_kJ_per_mol": -20.9, "centre": "Si2", "centre's_charge": 2.15, "centre's_neighbours": [{"atoms": "Si2–O5", "group": "OH₂, which leaves", "length_ang": 3.369, "bond_order": 0, "charge": -0.77, "hydrogen_bonds_accepted": 1}, {"atoms": "Si2–F1", "group": "F", "length_ang": 1.582, "bond_order": 0.67, "charge": -0.56, "hydrogen_bonds_accepted": 0, "angle_from_the_leaving_atom": 174}, {"atoms": "Si2–F3", "group": "F", "length_ang": 1.576, "bond_order": 0.67, "charge": -0.56, "hydrogen_bonds_accepted": 0, "angle_from_the_leaving_atom": 69}, {"atoms": "Si2–F4", "group": "F", "length_ang": 1.579, "bond_order": 0.67, "charge": -0.56, "hydrogen_bonds_accepted": 0, "angle_from_the_leaving_atom": 71}, {"atoms": "Si2–O9", "group": "O(P)", "length_ang": 1.597, "bond_order": 0.75, "charge": -0.99, "hydrogen_bonds_accepted": 0, "angle_from_the_leaving_atom": 75}]}, {"point": "the products' complex", "molecules": "SiH₂PO₄F₃ + 4 H₂O", "free_energy_at_25_C_kJ_per_mol": {"ωB97M-V": 41.7, "PBE0-D3(BJ)": 40.7, "r²SCAN-D4": 36.6, "LC-ωPBE-D3(BJ)": 45.9, "ωB97M-V in C-PCM": 39.5}, "energy_without_thermal_terms_by_ωB97M-V_kJ_per_mol": -24.0, "centre": "Si2", "centre's_charge": 2.12, "centre's_neighbours": [{"atoms": "Si2–O5", "group": "OH₂, which leaves", "length_ang": 2.646, "bond_order": 0.11, "charge": -0.73, "hydrogen_bonds_accepted": 1}, {"atoms": "Si2–F1", "group": "F", "length_ang": 1.597, "bond_order": 0.64, "charge": -0.58, "hydrogen_bonds_accepted": 0}, {"atoms": "Si2–F3", "group": "F", "length_ang": 1.58, "bond_order": 0.67, "charge": -0.56, "hydrogen_bonds_accepted": 0}, {"atoms": "Si2–F4", "group": "F", "length_ang": 1.582, "bond_order": 0.67, "charge": -0.56, "hydrogen_bonds_accepted": 0}, {"atoms": "Si2–O9", "group": "O(P)", "length_ang": 1.603, "bond_order": 0.73, "charge": -0.98, "hydrogen_bonds_accepted": 0}]}], "barrier": {"at_25_C_kJ_per_mol": {"ωB97M-V": 42.0, "PBE0-D3(BJ)": 40.7, "r²SCAN-D4": 36.6, "LC-ωPBE-D3(BJ)": 45.9}, "range_over_the_methods_kJ_per_mol": 9.3, "that_range_as_percent_of_ωB97M-V's_barrier": 22, "by_ωB97M-V_it_runs": "from the separate reactants to held point 1", "its_parts_by_ωB97M-V_kJ_per_mol": {"energy_in_a_vacuum": -68.6, "the_continuum": 47.6, "zero_point_energy": 7.7, "thermal_enthalpy": -1.7, "minus_T_times_entropy": 57.0}, "the_same_rise_by_the_structures'_B3LYP-D4_kJ_per_mol": 25.1}, "rates": [{"celsius": 25, "barrier_by_ωB97M-V_kJ_per_mol": 42.0, "log10_of_the_rate_per_second_with_1_mol_per_L_of_etchant": {"ωB97M-V": 5.4, "PBE0-D3(BJ)": 5.7, "r²SCAN-D4": 6.4, "LC-ωPBE-D3(BJ)": 4.8, "ωB97M-V in C-PCM": 5.8}, "log10_of_the_dilute_rate_constant_from_the_separate_reactants_by_ωB97M-V_L_per_mol_s": 5.4}, {"celsius": 80, "barrier_by_ωB97M-V_kJ_per_mol": 52.8, "log10_of_the_rate_per_second_with_1_mol_per_L_of_etchant": {"ωB97M-V": 5.1, "PBE0-D3(BJ)": 5.3, "r²SCAN-D4": 5.9, "LC-ωPBE-D3(BJ)": 4.5, "ωB97M-V in C-PCM": 5.4}}, {"celsius": 160, "barrier_by_ωB97M-V_kJ_per_mol": 68.5, "log10_of_the_rate_per_second_with_1_mol_per_L_of_etchant": {"ωB97M-V": 4.7, "PBE0-D3(BJ)": 5.0, "r²SCAN-D4": 5.5, "LC-ωPBE-D3(BJ)": 4.3, "ωB97M-V in C-PCM": 5.0}}], "other_minima": [{"point": "intermediate 3", "what": "an adduct", "molecules": "SiH₆PO₆F₃ + 2 H₂O", "free_energy_at_25_C_kJ_per_mol": {"ωB97M-V": 9.1, "PBE0-D3(BJ)": 14.7, "r²SCAN-D4": 7.2, "LC-ωPBE-D3(BJ)": 7.7, "ωB97M-V in C-PCM": 13.4}, "energy_without_thermal_terms_by_ωB97M-V_kJ_per_mol": -67.9, "centre": "Si2", "centre's_charge": 1.98, "centre's_neighbours": [{"atoms": "Si2–O5", "group": "OH₂, which leaves", "length_ang": 1.868, "bond_order": 0.41, "charge": -0.68, "hydrogen_bonds_accepted": 0}, {"atoms": "Si2–F1", "group": "F", "length_ang": 1.659, "bond_order": 0.55, "charge": -0.63, "hydrogen_bonds_accepted": 0, "angle_from_the_leaving_atom": 92}, {"atoms": "Si2–F3", "group": "F", "length_ang": 1.682, "bond_order": 0.53, "charge": -0.6, "hydrogen_bonds_accepted": 1, "angle_from_the_leaving_atom": 174}, {"atoms": "Si2–F4", "group": "F", "length_ang": 1.664, "bond_order": 0.54, "charge": -0.63, "hydrogen_bonds_accepted": 0, "angle_from_the_leaving_atom": 87}, {"atoms": "Si2–O8", "group": "O(P)", "length_ang": 1.741, "bond_order": 0.54, "charge": -0.99, "hydrogen_bonds_accepted": 0, "angle_from_the_leaving_atom": 86}, {"atoms": "Si2–O13", "group": "OH₂", "length_ang": 1.895, "bond_order": 0.4, "charge": -0.7, "hydrogen_bonds_accepted": 0, "angle_from_the_leaving_atom": 85}]}], "net_reaction": {"about": "That bond's reaction with the neutral reagent, between separate molecules in the continuum with no explicit water, each at 1 mol/L but for water, which is pure. Against eight measured equilibria, ωB97M-V's net reactions are 28 kJ/mol (109%) too favourable for the four in which HF replaces a borate's OH, and 6 (47%) off on average for the rest.", "smiles": "O=P(O)(O)O + O[Si](F)(F)F >> O + O=P(O)(O)O[Si](F)(F)F", "free_energy_at_25_C_kJ_per_mol": {"ωB97M-V": 24.4, "PBE0-D3(BJ)": 24.0, "r²SCAN-D4": 24.9, "LC-ωPBE-D3(BJ)": 23.0, "CCSD(T)": 22.6, "ωB97M-V in C-PCM": 25.2}, "energy_without_thermal_terms_by_ωB97M-V_kJ_per_mol": 8.3}, "other_saddles_or_held_points": {"about": "These are the structures' own B3LYP-D4 energies, with no thermal terms, above the reactants' complex. None is on the paths above.", "list": [{"between": ["intermediate 3", "an adduct"], "is_a_saddle": true, "energy_kJ_per_mol": -3.8, "changing_bonds_ang": ["O–H 1.26", "O–H 1.16"]}, {"between": ["intermediate 1", "an adduct"], "is_a_saddle": true, "energy_kJ_per_mol": 5.0, "changing_bonds_ang": ["Si–O 2.92"]}]}, "starts_in_the_search": 9106, "doubts": ["Some of these results are doubtful; see the notes after them."], "series": ["Si–OH, with OH or F on the centre, in which what changes is the number of F groups on the centre", "SiF₃–OH with each etchant"], "structures_ang": {"the separate cluster": ["O -0.261 -1.011 -0.725", "Si -0.049 0.326 0.116", "F -0.227 0.130 1.680", "F 1.379 0.985 -0.089", "F -1.134 1.374 -0.359", "H 0.292 -1.803 -0.622"], "the reactants' complex": ["F 3.137 2.957 0.524", "Si 2.034 1.815 0.548", "F 2.810 0.456 0.858", "F 1.150 2.106 1.836", "O 1.243 1.808 -0.819", "O 0.556 -2.480 -0.529", "P -0.403 -1.255 -0.550", "O -1.804 -1.920 -0.733", "O -0.316 -0.634 0.899", "O -0.082 -0.225 -1.590", "O -2.023 1.364 1.187", "O 3.044 -1.923 -0.919", "O -3.722 -0.261 -0.311", "H 0.700 1.006 -1.152", "H 1.547 -2.274 -0.675", "H -2.599 -1.282 -0.615", "H -0.933 0.146 1.057", "H -1.704 2.189 0.786", "H -2.268 1.598 2.097", "H 3.267 -1.170 -0.345", "H 3.644 -2.636 -0.646", "H -3.247 0.430 0.206", "H -4.031 0.186 -1.115"], "saddle 1": ["F 2.894 -1.456 -0.511", "Si 2.720 -0.203 0.484", "F 4.202 -0.285 1.153", "F 2.898 1.223 -0.222", "O 1.839 -0.359 1.814", "O -0.964 -1.792 -0.115", "P -0.163 -1.043 -1.236", "O 0.551 -2.157 -2.091", "O -1.152 -0.462 -2.276", "O 0.775 -0.031 -0.644", "O -0.850 1.981 0.498", "O -2.676 1.374 -1.429", "O -0.863 -0.284 2.003", "H 0.851 -0.343 1.841", "H -1.014 -1.281 0.757", "H 1.386 -2.483 -1.709", "H -1.811 0.270 -1.937", "H -0.513 2.859 0.729", "H -0.112 1.506 0.059", "H -3.486 1.025 -1.025", "H -2.132 1.725 -0.679", "H -1.052 0.633 1.692", "H -1.326 -0.415 2.845"], "intermediate 1": ["F 0.002 2.435 -2.433", "Si 0.357 0.916 -1.943", "F 0.234 1.424 -0.334", "F 0.469 0.430 -3.554", "O 1.915 0.411 -1.625", "O -2.840 -1.602 -1.441", "P -1.693 -0.899 -0.617", "O -0.811 -1.846 0.122", "O -0.969 -0.126 -1.751", "O -2.451 0.107 0.317", "O 2.782 -0.184 0.865", "O 0.676 -0.966 2.010", "O -0.882 1.167 2.178", "H 2.377 0.005 -2.374", "H -3.423 -2.186 -0.925", "H 0.162 -0.137 2.244", "H 0.113 -1.393 1.269", "H 3.449 -0.887 0.796", "H 2.517 0.030 -0.068", "H 1.570 -0.656 1.559", "H -1.220 1.602 2.978", "H -0.419 1.850 1.660", "H -1.915 0.508 1.067"], "saddle 2": ["F 0.422 -2.061 0.832", "Si -0.978 -1.630 -0.016", "F -1.868 -2.374 1.124", "F -0.479 -2.508 -1.290", "O -2.478 -1.184 -0.860", "O 0.342 2.194 0.747", "P 0.176 1.229 -0.465", "O 1.583 0.724 -0.937", "O -0.600 -0.012 0.091", "O -0.533 1.897 -1.587", "O -2.687 0.696 -2.360", "O 1.833 1.297 2.634", "O 2.746 -0.677 0.941", "H 2.061 -1.376 0.984", "H 0.933 1.866 1.524", "H 2.124 0.207 -0.255", "H -3.065 -1.911 -1.122", "H -2.609 -0.239 -1.634", "H -1.878 1.261 -2.123", "H 2.319 0.580 2.163", "H -3.475 1.214 -2.123", "H 2.511 1.931 2.915", "H 3.598 -1.123 0.818"], "intermediate 2": ["F -2.194 0.440 -2.015", "Si -1.118 0.918 -0.911", "F -0.236 2.267 -1.053", "F -2.290 1.728 -0.038", "O 0.168 0.116 -1.970", "O -0.827 -0.134 0.328", "P 0.201 -0.832 1.288", "O 1.451 0.121 1.378", "O 0.514 -2.217 0.863", "O -0.457 -0.753 2.698", "O -2.064 1.270 2.841", "O 2.628 0.485 -0.993", "O 0.124 -2.448 -1.861", "H 1.115 0.314 -1.715", "H -1.675 2.059 3.252", "H 1.990 0.224 0.541", "H 0.235 -2.528 -0.882", "H -2.210 1.516 1.907", "H -1.069 0.058 2.827", "H 3.276 -0.181 -1.281", "H 3.063 1.345 -1.116", "H 0.106 -0.908 -2.025", "H -0.731 -2.858 -2.062"], "held point 1": ["F -3.793 -0.411 -1.629", "Si -2.421 -0.865 -0.986", "F -2.760 -1.602 0.365", "F -1.772 -1.899 -1.988", "O 0.346 -2.150 0.445", "O -0.306 2.522 -0.199", "P -0.767 1.658 -1.408", "O 0.467 1.053 -2.141", "O -1.472 0.387 -0.702", "O -1.687 2.365 -2.312", "O -0.272 -0.436 2.487", "O 1.461 1.401 1.296", "O 1.993 -0.395 -0.673", "H 1.452 -1.153 -0.303", "H 0.407 2.121 0.419", "H 1.105 0.466 -1.592", "H 0.709 -2.987 0.770", "H 0.107 -1.631 1.254", "H -0.016 -0.693 3.385", "H 2.158 1.960 1.674", "H 0.359 0.273 2.232", "H 1.897 0.788 0.655", "H 2.804 -0.772 -1.048"], "the products' complex": ["F -3.524 -0.643 -1.639", "Si -2.154 -1.047 -0.927", "F -2.633 -1.737 0.411", "F -1.517 -2.066 -1.955", "O 0.042 -1.887 0.287", "O -0.160 2.451 -0.253", "P -0.651 1.558 -1.429", "O 0.572 0.937 -2.179", "O -1.342 0.315 -0.684", "O -1.573 2.253 -2.341", "O -0.135 -0.493 2.638", "O 1.397 1.347 1.462", "O 2.160 -0.309 -0.561", "H 0.867 -1.499 -0.082", "H 0.470 2.034 0.443", "H 1.251 0.442 -1.604", "H 0.179 -2.846 0.292", "H -0.143 -1.079 1.843", "H -1.052 -0.196 2.744", "H 1.872 1.928 2.074", "H 0.838 0.727 2.013", "H 2.148 0.291 0.224", "H 3.089 -0.480 -0.779"], "intermediate 3": ["F -1.347 2.214 0.308", "Si -1.432 0.593 -0.032", "F -1.586 0.824 -1.691", "F -3.077 0.534 0.209", "O -1.249 0.149 1.773", "O 2.249 -0.021 -1.643", "P 1.448 -0.525 -0.396", "O 0.304 0.478 -0.114", "O 0.915 -1.918 -0.547", "O 2.501 -0.362 0.758", "O 0.528 0.524 -3.514", "O 1.117 0.256 2.954", "O -1.546 -1.277 -0.319", "H -0.366 0.245 2.246", "H -1.972 0.384 2.377", "H 2.080 -0.172 1.647", "H -0.647 -1.728 -0.469", "H 1.645 0.157 -2.443", "H 0.335 -0.216 -4.112", "H 1.177 -0.359 3.705", "H 1.357 1.127 3.313", "H -2.149 -1.546 -1.032", "H -0.283 0.639 -2.978"]}, "notes_on_the_results": {"doubts": ["The highest point of the climb is held point 1, and no saddle, so the barrier is only a rough one."]}, "run_times": ["search by a learned potential (OrbMol-v2) plus a model of solvation, 3 runs (11 to 23 atoms): 78 to 1,267 s each on 16 vCPUs (AMD EPYC, Intel Xeon).", "convergence of saddles, with the descents to their ends, by B3LYP-D4 in C-PCM water, in PySCF, 5 runs (23 atoms): 453 to 797 s each on 8 vCPUs (AMD EPYC, Intel Xeon).", "relaxation of the lowest candidates by B3LYP-D4 in C-PCM water, in PySCF, 6 runs (23 atoms): 57 to 866 s each on 8 vCPUs (AMD EPYC, Intel Xeon).", "vibrations by B3LYP-D4 in C-PCM water, in PySCF, 10 runs (11 to 23 atoms): 85 to 1,037 s each on 16 vCPUs (AMD EPYC, Intel Xeon).", "def2-TZVPD single points in PySCF, in four functionals in SMD water, and in ωB97M-V also in C-PCM and a vacuum, 14 runs (3 to 23 atoms): 18 to 1,240 s each on 4 vCPUs (AMD EPYC, Intel Xeon).", "search by a learned potential (OrbMol-v2) plus a model of solvation, 3 runs (3 to 8 atoms): 10 to 161 s each on 4 vCPUs (AMD EPYC).", "relaxation of the lowest candidates by B3LYP-D4 in C-PCM water, in PySCF, 5 runs (3 to 17 atoms): 16 to 437 s each on 4 vCPUs (AMD EPYC).", "vibrations by B3LYP-D4 in C-PCM water, in PySCF, 3 runs (3 to 8 atoms): 7 to 79 s each on 4 vCPUs (AMD EPYC)."]}